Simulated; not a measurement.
{"film": "amorphous In–Zn oxide (In:Zn = 1:3)", "defect": "an added O₂ molecule", "series": "O₂ molecules in amorphous In–Zn oxide (In:Zn = 1:3), from site to site", "method": "Plane-wave PAW DFT in our DFT code, at the one k-point (¼, ¼, ¼) and at the film's own fixed lattice. r²SCAN found the structures, with the middle of a smooth cutoff at 330 eV in the searches and then at 540 eV. HSE06, DD-PBE0 and HISS are single points at those structures, at 510 eV. DD-PBE0 has 1/ε∞ = 0.252 of exact exchange, by the film's calculated ε∞, and HISS is a double range-separated hybrid. An even number of electrons was relaxed without spin, and then tested for a lower magnetic state in r²SCAN, but not in the hybrids. \"HSE06, relaxed\" is no single point, but has each structure converged again in HSE06. At each charge DFT relaxed starting structures about the site. Where a first round of those gave a form of the wanted sort, with an even number of electrons, a learned potential proposed more. The lowest form of that sort was taken, which needn't be the lowest in the cell. Where hops were searched, it then settled, step by step, into any lower minimum that it reaches with its charge kept, either over less than 0.2 eV or, if that minimum is no hop away, by a way no higher than its lowest hop. The film wasn't annealed about it. The two added O stay bonded: as a molecule at 0, a superoxide at −1 and a peroxide at −2. Unlike other even forms, the molecule was relaxed with spin, as a triplet, and has to keep at least 1.4 of its spin of 2 on its own atoms. Two separate added O may lie lower, and so may the charge −4, as two oxide ions. The first starts lay within about 3.5 Å of the chosen O, and were followed wherever they relaxed to. No dispersion correction was added, which would lower a molecule's energy in the film. Its turning and rattling are treated as harmonic vibrations, which is crude in a wide void. A formation energy has the Fermi level at the same method's conduction edge, counts O from ½O₂ at rest, and has Kumagai and Oba's correction for a charge's images. A level (q/q′) is the Fermi level at which those charges' lowest forms tie. Unless they say otherwise, levels are counted from the same method's conduction edge in the perfect cell, with its atoms at rest, so a positive one is in the band. The valence edge is that cell's highest filled level, and a level under it means that the holes would rather be in the band. Two charges' forms may lie at different places, and what is calculated from both then includes the energy of that move. The edges are from a 2×2×2 mesh through Γ. Electrons that spread over more than a quarter of the atoms are the band's, and give no value. Atoms' charges and spins, lengths and harmonic wavenumbers are r²SCAN's, the last with all but the defect's own atoms held. A free energy adds the ideal gases, those atoms' modes and an O₂'s spin states, less the chosen O's three modes for each O of the film that those atoms include or replace, and no other change in the film's vibrations or edges. To see whether the glass itself had relaxed, each of r²SCAN's forms was undone and relaxed, which can miss a gain. A form one hop away wasn't, and may include one. It's the end of a hop that was recorded, and others may end lower. In, Ga and Zn count as bonded to O, F or N within 2.65, 2.35 and 2.5 Å, and to Cl within 0.35 more. Two anions are bonded within 2.1 Å, or 2.3 with Cl. A metal's count of O leaves out an added O₂. Its bond to O is broken or made if it passes that length by 0.15 Å on both sides. Coordinates are in Å from the middle of the defect's anions, or from the O that has most of a lone hole, as are a form's distances to the chosen site and to other forms. The film's change leaves out any atom that is added or taken out, with its bonds.", "film's_making": "The film is modelled by 7 cubic, periodic and stoichiometric cells of 153 atoms, with no surface and no hydrogen of their own. A learned potential cooled each from a melt, at 30 K/ps from 1,900 to 700 K, at no pressure. Most compositions were cooled more slowly, but those like this one then tend to crystallise. 3 more of this film's cells were dropped for beginning to crystallise. r²SCAN relaxed the cells to zero pressure, though a cube keeps a shear stress of about 1 GPa, and aged them: it put a vacancy (neutral, and +2) or a proton at each O, or a hydride beside each metal atom, relaxed, undid that and relaxed again, and kept any form that was over 0.04 eV lower with no O–O or metal–metal bond. A wider search can still find lower ones. A sputtered or ALD film isn't made so, and its structure may differ.", "known_errors": "At 30 sites of ten such defects in three compositions, r²SCAN's search was repeated with up to twice the starts and other random shakes. Of their 55 forms, 51 kept their energy within 0.05 eV. The other four differed by 0.3 to 0.5 eV (20 to 35% of r²SCAN's mean gap), two each way, so a search can miss a lower form. In cells four times as large, relaxed again in r²SCAN at the lower cutoff and with no new search, 55 formation energies moved by 0.13 eV, and 39 levels by 0.12 (root mean squares; both about 9% of that gap). Those of charged added O, of two holes and of two trapped electrons moved by up to 0.5. At the same structures, 16 r²SCAN levels differed in VASP by 0.04 eV, and 47 formation energies by 0.08 (root mean squares; 3 and 6% of that gap). From each method's conduction edge, 27 two-electron levels of added O, and of N, F or Cl in an O's place, lay on average 0.60 eV higher in r²SCAN than in the RPA with G₀W₀'s edge, and 0.42 higher in HSE06 (20 and 14% of G₀W₀'s gap). DD-PBE0's and HISS's differed from the RPA's by 2 and 4% of it (root mean squares).", "lab_check": "No energy or level of this defect in an amorphous film was compared with a measurement, so those and their trends with composition are unchecked. We found no sound measured energy of a peroxide of In, Ga or Zn. In crystals, the enthalpies of making Li₂O₂, SrO₂ and BaO₂ from their metals' oxides and O₂ were compared with measured ones, at 298 K and with r²SCAN's harmonic modes. HSE06's were too high by 0.29 eV for each added O (a root mean square; 49% of their size), which misses our bar of 0.2 eV, DD-PBE0's by 49%, HISS's by 41% and r²SCAN's by 27%. HSE06's changes between metals were off by 17% of the measured changes, within our bar of 50%. HSE06's gap of amorphous InGaZnO₄ is 21% under measured ones, and DD-PBE0's and HISS's are 8 to 9% over.", "cell": {"atoms": "In18 Zn54 O81", "side_Å": 12.36, "film's_density_g/cm³": 6.03}, "site": "cell 4, site 146, an O that was chosen beside its cell's widest void", "cell's_gap_eV": {"r²SCAN": 1.01, "HSE06": 2.14, "DD-PBE0": 2.85, "HISS": 3.04, "HSE06, relaxed": 2.18}, "calculated_static_permittivity_in_the_correction": 13.3, "charges": [{"charge": "0", "starting_structures": "28, of which 11 shared their charge with a band, or had another spin on the molecule", "it_is": "a triplet O₂ molecule", "bonds": ["O–O at 1.232 Å"], "its_anions": [{"atom": "O", "its_metals_(and_how_many_O_each_has)": "Zn at 2.23 Å (4 O)", "Bader_charge_e": -0.12, "spin": 0.83}, {"atom": "O", "its_metals_(and_how_many_O_each_has)": "In at 2.48 Å (5 O)", "Bader_charge_e": -0.17, "spin": 0.77}], "from_the_chosen_site_Å": 2.97, "film's_change": {"furthest_move": "O by 0.64 Å", "move_over_0.5_Å": "1 O", "bonds_broken": "1 Zn–O"}, "atoms_within_3.5_Å_xyz": "O 0.56 0.20 -0.15; O -0.56 -0.20 0.15; Zn 0.55 0.13 -2.37; O 0.34 -1.78 -1.73; In 0.14 -1.30 2.25; O 0.42 0.86 2.46; O -1.26 0.92 -2.20; O -0.40 2.67 0.60; O 1.77 -1.91 1.11; Zn -0.79 2.45 -1.24; Zn 1.37 2.18 1.34; In -1.60 1.51 2.08; O -1.92 -0.79 2.30; O 1.79 1.64 -1.98; Zn -1.55 -2.39 -1.61; Zn 1.60 -2.89 -0.61; O -3.08 1.35 0.59", "its_own_atoms'_wavenumbers_cm⁻¹": [1361, 292, 265, 199, 166, 110], "formation_energy_eV": {"r²SCAN": 1.31, "HSE06": 2.0, "DD-PBE0": 1.99, "HISS": 1.98, "HSE06, relaxed": 1.92}, "to_add_for_a_free_energy_eV": {"against": "0.2 bar of O₂", "100 °C": 0.66, "250 °C": 0.91}}, {"charge": "−1", "starting_structures": "14, of which 1 shared their charge with a band, or had another spin on the molecule", "it_is": "a superoxide ion", "bonds": ["O–O at 1.339 Å"], "its_anions": [{"atom": "O", "its_metals_(and_how_many_O_each_has)": "In at 2.23 Å (5 O)", "Bader_charge_e": -0.45, "spin": 0.36}, {"atom": "O", "its_metals_(and_how_many_O_each_has)": "Zn at 2.02 Å (3 O), Zn at 2.25 Å (4 O)", "Bader_charge_e": -0.42, "spin": 0.46}], "from_the_chosen_site_Å": 2.93, "film's_change": {"furthest_move": "O by 1.51 Å", "move_over_0.5_Å": "1 O", "bonds_broken": "1 Zn–O", "bonds_made": "1 In–O"}, "its_own_atoms'_wavenumbers_cm⁻¹": [1100, 451, 359, 254, 168, 141], "highest_filled_Kohn–Sham_level,_where_it's_over_the_valence_edge_and_lies_at_the_defect,_from_the_conduction_edge_eV": {"HSE06, relaxed": -1.88}, "formation_energy_eV": {"r²SCAN": 0.45, "HSE06": 0.8, "DD-PBE0": 0.47, "HISS": 0.27, "HSE06, relaxed": 0.76}, "of_which_the_images'_correction_in_r²SCAN_eV": 0.11, "to_add_for_a_free_energy_eV": {"against": "0.2 bar of O₂", "100 °C": 0.7}}, {"charge": "−2", "starting_structures": "40", "it_is": "a peroxide ion", "bonds": ["O–O at 1.493 Å"], "its_anions": [{"atom": "O", "its_metals_(and_how_many_O_each_has)": "Zn at 2.14 Å (4 O), In at 2.14 Å (5 O), Zn at 2.43 Å (3 O)", "Bader_charge_e": -0.73}, {"atom": "O", "its_metals_(and_how_many_O_each_has)": "Zn at 1.96 Å (3 O), Zn at 2.03 Å (4 O)", "Bader_charge_e": -0.7}], "from_the_chosen_site_Å": 2.97, "film's_change": {"furthest_move": "O by 1.51 Å", "move_over_0.5_Å": "2 O", "bonds_broken": "1 Zn–O", "bonds_made": "1 In–O and 1 Zn–O"}, "atoms_within_3.5_Å_xyz": "O -0.27 0.60 0.35; O 0.27 -0.60 -0.35; Zn -1.34 -0.61 -1.46; Zn 2.29 -0.75 -0.29; In 0.67 0.81 2.26; Zn -2.22 0.26 1.16; O -2.02 -1.68 0.25; O 2.51 0.19 1.47; O 2.30 0.68 -1.66; Zn -0.57 -2.46 1.46; O -2.81 0.62 -0.98; O 0.48 -1.34 2.70; Zn 1.20 2.17 -2.00; O -1.41 1.47 2.57; O 1.71 -2.24 -1.91", "its_own_atoms'_wavenumbers_cm⁻¹": [855, 553, 442, 292, 265, 153], "highest_filled_Kohn–Sham_level,_where_it's_over_the_valence_edge_and_lies_at_the_defect,_from_the_conduction_edge_eV": {"r²SCAN": -0.1, "HSE06": -1.24, "DD-PBE0": -1.96, "HISS": -2.21, "HSE06, relaxed": -1.15}, "formation_energy_eV": {"r²SCAN": 0.54, "HSE06": 0.64, "DD-PBE0": 0.0, "HISS": -0.34, "HSE06, relaxed": 0.58}, "of_which_the_images'_correction_in_r²SCAN_eV": 0.45, "to_add_for_a_free_energy_eV": {"against": "0.2 bar of O₂", "100 °C": 0.75}}], "between_the_charges'_forms_in_r²SCAN_Å": {"0 and −1": 1.7, "0 and −2": 2.2, "−1 and −2": 0.5}, "levels_from_the_conduction_edge_eV": {"(0/−2)": {"r²SCAN": -0.39, "HSE06": -0.68, "DD-PBE0": -0.99, "HISS": -1.16, "HSE06, relaxed": -0.67}, "(0/−1)": {"r²SCAN": -0.86, "HSE06": -1.2, "DD-PBE0": -1.52, "HISS": -1.71, "HSE06, relaxed": -1.15}, "(−1/−2)": {"r²SCAN": 0.09, "HSE06": -0.16, "DD-PBE0": -0.47, "HISS": -0.61, "HSE06, relaxed": -0.19}}, "correlation_energy_U,_the_second_electron's_level_less_the_first's_eV": {"r²SCAN": 0.95, "HSE06": 1.04, "DD-PBE0": 1.05, "HISS": 1.11, "HSE06, relaxed": 0.97}, "stablest_of_these_charges_at_the_conduction_edge,_before_any_hop": {"r²SCAN": "−1", "HSE06": "−2", "DD-PBE0": "−2", "HISS": "−2", "HSE06, relaxed": "−2"}, "those_methods_agree_on_it": false, "notes": ["At charge −2, in r²SCAN, the highest filled level lies over the conduction edge or within 0.3 eV of it, so in a larger cell the band may take its electrons."], "note_on_the_runs": "A run of rough relaxations has up to four, with the time of all and the steps of the longest.", "run_times": ["rough r²SCAN relaxations of a search, in our DFT code, 7 runs (155 atoms): 351 to 2,044 s each on 8 vCPUs (AMD EPYC, Intel Xeon).", "rough r²SCAN relaxations of a search, in our DFT code, 29 runs (153 to 155 atoms): 123 to 2,452 s each on 4 vCPUs (AMD EPYC, Intel Xeon).", "relaxations with a learned potential, and not DFT, 2 runs (155 atoms): 5 to 10 s each on one shared H100.", "r²SCAN relaxation and single point, in our DFT code (155 atoms): 1,692 s on 16 vCPUs (Intel Xeon).", "single points in HSE06, DD-PBE0, HISS, with the search for lower states, in our DFT code, 3 runs (155 atoms): 53 to 222 s each on one H100.", "HSE06 relaxation and single point, in our DFT code, 3 runs (155 atoms): 38 to 56 s each on one H100.", "r²SCAN force constants by finite differences, in our DFT code, 4 runs (153 to 155 atoms): 251 to 1,997 s each on 8 vCPUs (Intel Xeon).", "r²SCAN relaxation and single point, in our DFT code, 2 runs (155 atoms): 441 to 651 s each on 8 vCPUs (Intel Xeon).", "the molecule O₂ in each method, in our DFT code (2 atoms): 72 s on one H200.", "rough r²SCAN relaxations of a search, in our DFT code (153 atoms): 7 s on one H200.", "r²SCAN relaxation and single point, in our DFT code (153 atoms): 16 s on one H200.", "single points in HSE06, DD-PBE0, HISS, with the search for lower states, in our DFT code (153 atoms): 40 s on one H200.", "HSE06 relaxation and single point, in our DFT code (153 atoms): 24 s on one H200.", "single points in r²SCAN, HSE06, DD-PBE0, HISS, with the search for lower states, in our DFT code (153 atoms): 109 s on one H200.", "single points in HSE06, with the search for lower states, in our DFT code (153 atoms): 31 s on one H200."]}